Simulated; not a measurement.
{"formula": "Y2Cu2Ga3", "space_group": "C2/m", "property": "Bader charges", "method": {"name": "r²SCAN, with Bader's analysis of the density", "program": "our DFT code", "known_error": "In our tests on over 100 crystals, our DFT code's and VASP's mean charges of an element differed by 0.01 e in the median, and by about 0.3 e at most, in perchlorates, where our DFT code's match a calculation with all the electrons."}, "notes": ["Sites are numbered by element in the order of the structure's list, and are given only where an element's atoms differ by 0.05 e or more.", "A Bader charge is not an oxidation state: in a salt it's usually smaller, and in an alloy it also counts how the atoms share the space.", "Our own script averages the atoms' charges, and gives any maximum of the density on a bond between two like atoms of a non-metal or metalloid to those atoms.", "Electrons between the atoms, as in an electride, count as an atom's unless the density has a maximum there."], "structure": {"cell": {"a": 10.23, "b": 4.185, "c": 6.521, "beta": 114.75}, "sites": [["Y", "4i", 0.3498, 0, 0.2227], ["Cu", "4i", 0.3561, 0, 0.7542], ["Ga", "2a", 0, 0, 0], ["Ga", "4i", 0.1056, 0, 0.4333]], "relaxed_in": "r²SCAN", "starting_structure": "a calculated one from the Alexandria database"}, "values": {"mean_charges_e": {"Y": 1.58, "Cu": -0.78, "Ga": -0.53}, "charges_of_unlike_sites_e": {"Ga1": -0.67, "Ga2": -0.46}, "mean_basin_volumes_Å3": {"Y": 16.1, "Cu": 18.1, "Ga": 19.4}}, "ground_state": {"method": "r²SCAN", "program": "our DFT code", "energy_above_hull_meV_per_atom": 75, "magnetic_order": "none"}, "notes_on_the_results": {"notes": ["The remaining notes are on the crystal's structure and ground state.", "Another structure of this formula, one from Alexandria in space group Cmcm, lies 41 meV per atom below the crystal."]}, "run_times": {"this_property": ["Our DFT code, r²SCAN single point with Bader charges (7 atoms, 768 k-points): 19 s on 16 vCPUs (Intel Xeon)."]}}